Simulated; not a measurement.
{"formula": "Y4SnSeS2", "space_group": "P2/m", "property": "Mössbauer parameters", "of": {"nucleus": "119Sn"}, "method": {"name": "r²SCAN", "program": "dft", "known_error": "In our tests its isomer shifts missed 27 measured ones by 0.12 mm/s on average, and its splittings were typically a quarter off, and too large for tin(II)."}, "notes": ["The parameters are for atoms at rest. Velocities are for the γ ray of 23.87 keV. The splitting has the sign of eQVzz, for the excited level's tabulated quadrupole moment Q of −132 mb (Stone, IAEA, INDC(NDS)-0833, 2021).", "The isomer shift is against CaSnO₃ or SnO₂, from the density at the nucleus by a straight line that is fitted to the measured shifts of 27 sites. How well it ranks similar crystals hasn't been tested.", "Spin–orbit coupling is left out, which can move the gradients at and beside Sn. In our tests it moved some heavy elements' by next to nothing, and Bi's in Bi₂Se₃ by over half."], "values": {"sites": {"Sn": {"isomer_shift_mm_per_s": 1.89, "quadrupole_splitting_mm_per_s": -0.24, "Vzz_1e21_V_per_m2": 2.79, "asymmetry": 0.35, "Vzz_axis": "along b"}}}, "structure": {"cell": {"a": 7.086, "b": 4.069, "c": 7.086, "beta": 109.36}, "sites": [["Y", "2m", 0.2455, 0, 0.7336], ["Y", "2n", 0.2604, 0.5, 0.2678], ["Sn", "1a", 0, 0, 0], ["Se", "1e", 0.5, 0.5, 0], ["S", "1f", 0, 0.5, 0.5], ["S", "1g", 0.5, 0, 0.5]], "relaxed_in": "r²SCAN", "starting_structure": "a calculated one from the Alexandria database"}, "ground_state": {"method": "r²SCAN", "program": "dft", "energy_above_hull_meV_per_atom": 50, "magnetic_order": "none"}, "notes_on_the_results": {"notes": ["By Löwdin's projections, Sn's valence shell holds 1.34 s and 3.36 p electrons, of which the p orbital along the axis of Vzz holds 1.08 electrons, and the two across it 1.14 each on average. These counts move charge from anions to cations, so they compare only between sites with like neighbours, and to about 0.03 electron. In our tests an imbalance of under 0.2 electron followed the gradient poorly. In a few test crystals an s electron was worth about +3.6 mm/s of shift, and a p electron −0.4."]}, "run_times": {"this_property": ["r²SCAN single point with electric field gradients, 2 runs (8 atoms): 19 s (960 k-points) and 36 s (1,920 k-points) on 16 vCPUs (AMD EPYC).", "r²SCAN single point (8 atoms, 432 k-points): 12 s on 16 vCPUs (AMD EPYC).", "Together these used 18 vCPU-minutes."]}}